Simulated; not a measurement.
{"formula": "Ti3N", "space_group": "P6_322", "property": "surface energy and work function", "of": {"face": "(1 1 -2 1)", "terminations": ["N, with 2 Ti at 0.91 Å beneath it as cut", "2 Ti, with Ti at 0.09 Å beneath it as cut"]}, "method": {"name": "r²SCAN on a slab", "program": "dft", "known_error": "In our r²SCAN tests, work functions were 0.2 eV too low on average and up to 0.7 (37 faces of 16 crystals), and five elements' mean surface energies within 21% of measurement; compounds' are untested."}, "notes": ["The surface stress is rough: in our test on one face of a metal, it went from 0.8 to 1.9 N/m with the mesh and the thickness.", "The cut breaks 43.2 Ti–Ti (2.88 to 3.08 Å) and 10.3 Ti–N (2.07 Å) bonds per nm², for the two new faces together.", "The slab's two sides differ, so its energy and stress are their means, and any pair of numbers is in the order of the terminations.", "The slab is bare and stoichiometric. A learned potential (PET-OMat) chose its cut and starting positions, from which r²SCAN relaxed it, with its middle held. A reconstruction may have been missed, and no other thickness was tried."], "values": {"mean_surface_energy_J_per_m2": 2.31, "work_function_eV": [3.93, 4.09], "mean_tensile_surface_stress_averaged_over_directions_N_per_m": 1.3, "outer_atoms_move_out_from_slab_middle_A": [{"N": -0.71}, {"Ti": -0.13}]}, "structure": {"cell": {"a": 5.135, "c": 4.826}, "sites": [["Ti", "6g", 0.3466, 0, 0], ["N", "2c", "1/3", "2/3", 0.25]], "relaxed_in": "r²SCAN", "starting_structure": "a calculated one from the Alexandria database", "slab": {"atoms": 40, "thickness_A": 11.3, "surface_cell": {"a": 7.05, "b": 7.05, "gamma": 78.3}}}, "ground_state": {"method": "r²SCAN", "program": "dft", "energy_above_hull_meV_per_atom": 14, "magnetic_order": "none"}, "notes_on_the_results": {"notes": ["Another cut of this face gives 2.3 J/m², as the mean of its two sides."]}, "run_times": {"this_property": ["The learned potential PET-OMat, first guess at the structure, which DFT may not use (8 atoms): 13 s on 4 vCPUs (AMD EPYC).", "The learned potential PET-OMat, screening and relaxations of candidate slabs, 3 runs (at most 112 atoms): from 44 s (1 face) to 2.8 min (12 faces) on 16 vCPUs (AMD EPYC), summing to 4.4 min.", "r²SCAN relaxation in a fixed cell, 5 runs (cell with vacuum): from 24 s (24 atoms, 64 k-points, 5 steps) to 5.2 min (80 atoms, 18 k-points, 7 steps) on 16 vCPUs (AMD EPYC), summing to 10 min.", "r²SCAN single point, 7 runs: from 25 s (24 atoms, 121 k-points, cell with vacuum) to 4.5 min (80 atoms, 32 k-points, cell with vacuum) on 16 vCPUs (AMD EPYC), summing to 11 min.", "r²SCAN single point, 3 runs (8 atoms): from 24 s (1,694 k-points) to 88 s (1,980 k-points) on 4 vCPUs (AMD EPYC), summing to 3.2 min.", "Together these used 7.1 vCPU-hours.", "These runs were for 5 cuts of its faces together."]}}